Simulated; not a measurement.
{"formula": "TlCuPO4", "space_group": "C2/c", "property": "Bader charges", "method": {"name": "r²SCAN+U (U = 3 eV on Cu), with Bader's analysis of the density", "program": "our DFT code", "known_error": "In our tests on over 100 crystals, our DFT code's and VASP's mean charges of an element differed by 0.01 e in the median, and by about 0.3 e at most, in perchlorates, where our DFT code's match a calculation with all the electrons."}, "notes": ["Sites are numbered by element in the order of the structure's list, and are given only where an element's atoms differ by 0.05 e or more.", "A Bader charge is not an oxidation state: in a salt it's usually smaller, and in an alloy it also counts how the atoms share the space.", "Our own script averages the atoms' charges, and gives any maximum of the density on a bond between two like atoms of a non-metal or metalloid to those atoms.", "The values leave out spin–orbit coupling.", "The remaining notes are on the crystal's structure and ground state.", "In our tests on ten oxides and oxychlorides of divalent Cu, the gap in r²SCAN with a U missed measured ones by 0.4 eV on average, and was from 1.0 too narrow to 0.4 too wide.", "r²SCAN+U can choose the wrong magnetic order, or give one to a crystal that really has none.", "Where Cu is beyond divalent, the gap and the moments can be false: r²SCAN with a U gave both to LaCuO₃, whose films are paramagnetic metals (Wang et al., arXiv:2504.07369, 2025)."], "structure": {"cell": {"a": 6.736, "b": 6.96, "c": 17.918, "beta": 93.41}, "sites": [["Tl", "8f", 0.0078, 0.2054, 0.4381], ["Cu", "8f", 0.2484, 0.0771, 0.7494], ["P", "8f", 0.0317, 0.3275, 0.8539], ["O", "8f", 0.0913, 0.1429, 0.6603], ["O", "8f", 0.0919, 0.4875, 0.1618], ["O", "8f", 0.1258, 0.333, 0.9325], ["O", "8f", 0.1994, 0.3268, 0.7951]], "relaxed_in": "r²SCAN+U (U = 3 eV on Cu)", "starting_structure": "a calculated one from the Materials Project"}, "values": {"mean_charges_e": {"Tl": 0.82, "Cu": 1.25, "P": 3.85, "O": -1.48}, "charges_of_unlike_sites_e": {"O1": -1.49, "O2": -1.48, "O3": -1.52, "O4": -1.43}, "mean_basin_volumes_Å3": {"Tl": 30.8, "Cu": 11.9, "P": 2.8, "O": 14.8}}, "ground_state": {"method": "r²SCAN+U", "program": "our DFT code", "energy_above_hull_meV_per_atom": 0, "magnetic_order": "antiferromagnetic"}, "run_times": {"this_property": ["Our DFT code, r²SCAN+U single point with Bader charges (28 atoms, 96 k-points, spin-polarised): 90 s on 16 vCPUs (AMD EPYC)."]}}